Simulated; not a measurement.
{"formula": "La4Ag2Au5", "space_group": "P2/m", "property": "plasma frequency and Fermi velocity", "method": {"name": "r²SCAN", "program": "The DFT code and BoltzTraP2 26.3.1", "known_error": "In our tests on 28 metals, its plasma frequencies missed the measured ones by 13% in the median and were mostly too high, most of all in the magnets Fe and FeSn, at 1.7 and 2.6 times the measured."}, "notes": ["BoltzTraP2 interpolated the bands from 11374 irreducible k-points. The sums over the Fermi surface are at 300 K, without spin–orbit coupling. The plasma frequency is Drude's, unscreened. All electrons are taken to have one mean free path λ, which isn't calculated. Correlations that make electrons heavier are left out."], "values": {"plasma_frequency_eV": 3.52, "rms_fermi_velocity_1e5_m_per_s": 4.13, "resistivity_times_mean_free_path_1e-16_ohm_m2": 17.8, "lowest_plasma_frequency_eV": 3.34, "highest_plasma_frequency_eV": 3.73, "resistivity_times_mean_free_path_along_best_axis_1e-16_ohm_m2": 16.3, "resistivity_times_mean_free_path_along_worst_axis_1e-16_ohm_m2": 19.0}, "structure": {"cell": {"a": 8.09, "b": 3.896, "c": 8.899, "beta": 92.72}, "sites": [["La", "2m", 0.2167, 0, 0.3564], ["La", "2m", 0.2672, 0, 0.8703], ["Ag", "2n", 0.4229, 0.5, 0.6253], ["Au", "1b", 0, 0.5, 0], ["Au", "2n", 0.086, 0.5, 0.6416], ["Au", "2n", 0.3778, 0.5, 0.1199]], "relaxed_in": "r²SCAN", "starting_structure": "a calculated one from the Alexandria database"}, "ground_state": {"method": "r²SCAN", "program": "dft", "energy_above_hull_meV_per_atom": 63, "magnetic_order": "none"}, "notes_on_the_results": {"notes": ["The plasma frequency is 3.73 eV at 8° from c, 3.47 along b and 3.34 at 8° from the normal to the bc plane, with a root mean square of 3.52. On their own k-mesh, these sums have 0.71 states per eV and atom at the Fermi level.", "The resistivity times λ is 16.3 × 10⁻¹⁶ Ω m² at 7° from c, 18.3 along b and 19.0 at 7° from the normal to the bc plane, with a harmonic mean of 17.8."]}, "run_times": {"this_property": ["r²SCAN single point with band energies, 24 runs (11 atoms, 168 k-points): from 23 s (bands at 88 k-points) to 2.3 min (bands at 1,138 k-points) on 16 vCPUs, summing to 24 min.", "BoltzTraP2, band interpolation and Boltzmann transport, 4 runs (11 atoms, 9 bands): from 3 s (88 irreducible k-points) to 12 s (1,452 irreducible k-points) on 4 vCPUs (AMD EPYC), summing to 23 s.", "BoltzTraP2, band interpolation and Boltzmann transport, 2 runs (11 atoms, 9 bands): 55 s (4,097 irreducible k-points) and 7.3 min (11,374 irreducible k-points) on 32 vCPUs.", "Together these used 11 vCPU-hours."]}}